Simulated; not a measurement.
{"formula": "RbNdS2", "space_group": "R-3m", "property": "large polarons", "method": {"name": "r²SCAN+rVV10, by Fröhlich's model and Feynman's solution of it, from the band masses, the Born charges and the vibrations at Γ, with the response to a field in r²SCAN", "program": "our DFT code", "known_error": "In our tests on six simple semiconductors and halides, the electrons' coupling lay within 20% of the value that follows from measurements in five (listed by Devreese, arXiv:cond-mat/0004497) and was half of it in CuCl (whose measured phonon we took from memory), and holes, edges of d or f bands and compounds of Pb, Bi or Po weren't tested; none of those tests used our PAW files with 4f in the core."}, "notes": ["With 4f held in the core, the band edges are those of the other electrons, and the real crystal may have a 4f level between them.", "Masses are in electron masses, at the polar phonons' energy from each band edge, and α is the Fröhlich coupling. The model leaves out short-range forces, which can trap a carrier whatever its α.", "Here k is in the reciprocal vectors of the cell that is given.", "The remaining notes are on the crystal's structure and ground state.", "Nd is calculated as trivalent, with its 4f electrons held in the core, so their moment and levels are left out. Its PAW file is pslibrary's, regenerated with an added f projector that was set by agreement with VASP.", "The gap in r²SCAN+rVV10 is usually too narrow, but the 4f levels that are left out, above all Pr's and Tb's, can really lie inside a wide gap, and make the real one narrower still."], "structure": {"cell": {"a": 4.193, "c": 22.887}, "sites": [["Rb", "3a", 0, 0, 0], ["Nd", "3b", 0, 0, 0.5], ["S", "6c", 0, 0, 0.2334]], "relaxed_in": "r²SCAN+rVV10", "starting_structure": "a measured one from the Crystallography Open Database"}, "values": {"electron_frohlich_coupling": 2.09, "electron_polaron_binding_meV": 73, "electron_polaron_mass_m_e": 0.86, "hole_frohlich_coupling": 2.54, "hole_polaron_binding_meV": 88, "hole_polaron_mass_m_e": 1.5, "mean_longitudinal_polar_phonon_meV": 34}, "ground_state": {"method": "r²SCAN+rVV10", "program": "our DFT code", "energy_above_hull_meV_per_atom": 0, "magnetic_order_without_4f_moments": "none"}, "notes_on_the_results": {"notes": ["ε∞ is 4.54 and ε₀ is 11.9, and 1/ε∞ − 1/ε₀, as a mean over directions, is 0.134. The longitudinal polar modes that screen most lie between 28 and 36 meV.", "Electrons, at the zone-boundary point k = (0, 0.5, 1): the conductivity mass is 0.54, and α uses ⟨√m⟩² = 0.60. Summed over the polar modes, α is 2.09, and with a mean phonon of 34 meV the length √(ħ/2mω) is 13.7 Å. The polaron is bound by 72.6 meV, and its mass is 0.86. With the band's anisotropy, the coupling is taken to add to the polaron's mass as α = 2.34 would in a round band. By direction and band, the masses run from about 0.34 to 1.6 or more, so one mass stands for them only roughly.", "Holes, at Γ: the conductivity mass is 0.82, and α uses ⟨√m⟩² = 0.88, over 2 bands. Summed over the polar modes, α is 2.54, and with a mean phonon of 34 meV the length √(ħ/2mω) is 11.4 Å. The polaron is bound by 88.2 meV, and its mass is 1.5. With the band's anisotropy, the coupling is taken to add to the polaron's mass as α = 2.89 would in a round band. The bands' mixing, which is left out, would make the polaron heavier. By direction and band, the masses run from about 0.29 to 2.6 or more, so one mass stands for them only roughly."]}, "run_times": {"this_property": ["Our DFT code, r²SCAN+rVV10 finite-difference Γ-point phonons with their ground state (4 atoms, 196 k-points): 76 s on 16 vCPUs (AMD EPYC).", "Our DFT code, r²SCAN DFPT permittivity and Born charges with their ground state (4 atoms, 196 k-points, 256-point k-mesh for the field's response in a reduced basis, 672-point k-mesh for the sum of the electric susceptibility): 1.9 min on 4 vCPUs (AMD EPYC).", "Our DFT code, r²SCAN+rVV10 single point with band energies, 2 runs (4 atoms, 100 k-points): 7 s (bands at 98 k-points) and 7 s (bands at 56 k-points) on 4 vCPUs (AMD EPYC).", "Together these used 29 vCPU-minutes."]}}